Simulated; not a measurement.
{"formula": "Bi2AlSe4Br", "space_group": "C2/m", "property": "band gap", "method": {"name": "HSE06, without phonons or spin–orbit coupling, but for the values that name the coupling", "program": "dft", "known_error": "In our tests on 56 compounds of Tl, Pb or Bi, HSE06 without spin–orbit coupling missed the measured gap by 0.5 eV on average, and was usually too wide."}, "notes": ["HSE06's band edges were sought on its k-mesh, at points where the ground state's bands lie at or near their edges, and where its own levels pointed to a narrower gap. So a place that symmetry doesn't fix is usually taken from those bands, and is only rough.", "The change that spin–orbit coupling makes to the gap is from HSE06 made self-consistent with it.", "In our tests on 16 gaps under 4 eV, HSE06 with the coupling was 0.2 eV narrower than measured on average, and it can be 1 eV narrower in an ionic crystal.", "Coordinates of k are in the reciprocal axes of the conventional cell."], "structure": {"cell": {"a": 12.704, "b": 3.918, "c": 9.482, "beta": 117.97}, "sites": [["Bi", "4i", 0.2062, 0, 0.7476], ["Al", "2a", 0, 0, 0], ["Se", "4i", 0.1553, 0, 0.2926], ["Se", "4i", 0.3895, 0, 0.06], ["Br", "2d", 0, 0.5, 0.5]], "relaxed_in": "r²SCAN+rVV10", "starting_structure": "a calculated one, made by putting other elements into a structure from the Materials Project or the Crystallography Open Database and relaxing it with the learned potential PET-OMat"}, "values": {"band_gap_eV": 1.88, "gap_type": "indirect", "valence_top_at": "Γ", "conduction_bottom_at": "near k = (0.35, 0, −0.4)", "least_direct_gap_eV": 1.97, "least_direct_gap_at": "near k = (0.38, 0, −0.37)", "band_gap_with_spin_orbit_eV": 1.55, "least_direct_gap_with_spin_orbit_eV": 1.66}, "ground_state": {"method": "r²SCAN+rVV10", "program": "dft", "energy_above_hull_meV_per_atom": 20, "band_gap_eV": 1.6, "band_gap_with_spin_orbit_eV": 1.29, "magnetic_order": "none"}, "notes_on_the_results": {"notes": ["At their nearest, the two edges' k-points lie 0.27 Å⁻¹ apart."]}, "run_times": {"this_property": ["HSE06 single point with band energies, 2 runs (8 atoms): 9 s (54 k-points, bands at 7 k-points) and 10 s (24 k-points, bands at 3 k-points) on 16 vCPUs.", "HSE06+SOC single point with band energies (8 atoms, 24 k-points, bands at 3 k-points): 36 s on 16 vCPUs (AMD EPYC).", "Together these used 15 vCPU-minutes."]}}